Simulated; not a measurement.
{"step": "CH3NCH2O* → CH3NCH2* + O*", "face": "Cu(111)", "about": "Part of a network of reactions for the thermal atomic layer deposition of Cu on itself. The slab was cut from the crystal at rev-vdW-DF2's lattice (a = 3.608 Å), and is 6.2 Å thick, with its lowest 50% of atoms held. In rev-vdW-DF2's tests of this slab with Cl, CO and an adatom, a finer k-mesh than the energies' moved an energy of adsorption by up to 0.02 eV (1.4%), a wider cell (where the site was the same) by 0.03 eV (2.2%), and more held layers by 0.04 eV (3.0%), where the percentages are of those energies' mean size.", "method": "Plane-wave PAW DFT in our DFT code. rev-vdW-DF2 made the structures and vibrations, from starts that learned potentials proposed, and r²SCAN+rVV10, optB88-vdW and RPBE are single points on those structures. optB88-vdW is close kin to rev-vdW-DF2, so their agreement shows little, and RPBE has no dispersion, so it binds large fragments too weakly. A star marks what is adsorbed. Each fragment is alone in its cell on a clean face, where a film that grows is crowded and rough. Energies are electronic, with no zero-point energy unless they say so. The slab is Cu64, with its lowest 32 atoms held, in a cell of 0.90 nm² by 22.5 Å, with a dipole correction. Its k-mesh is 2×2 shifted for structures and 4×4 shifted for energies, which are extrapolated from a Gaussian smearing of 0.2 eV. Each energy had a search for lower electronic states. rev-vdW-DF2's also tested for a magnet, and the other methods have spin only where it found one. Wavenumbers are with the slab held still, so by the reduced mass the stretch of a bond to one of its atoms is too low, by up to about half where that atom is much the lighter. Reactants and products are each at their lowest found, and apart, from runs that aren't among those timed here. Atoms count as bonded within 1.22 times the sum of their covalent radii plus 0.1 Å, and hollows of different stacking aren't told apart.", "search": "The learned potential PET-MAD began 18 scans and 40 guesses with the bonds half made, and refined the lowest, which it also tried at 24 other places. Another learned potential climbed from 32 copies of the lowest tops. DFT tried 2 of the lowest paths, and a lower one may exist. Moves between sites and conformers are taken to be faster than the step. One calculator jumped between all these structures, which is the likely cause of any warning on its trajectory's energy.", "known_errors": ["Against 15 barriers of small molecules on Ru, Rh, Ir and NiAl, derived from measurements (three are those of functionals that match molecular beams, one of them RPBE), the mean absolute error was 0.41 eV (46% of the mean size) in rev-vdW-DF2, 0.50 (55%) in r²SCAN+rVV10, 0.35 (39%) in optB88-vdW and 0.16 (18%) in RPBE. On average rev-vdW-DF2 put the 7 from the gas 0.56 eV (77%) too low, the 5 splittings on the surface 0.29 eV (31%) too low and the 3 recombinations 0.28 eV (22%) too high. In rev-vdW-DF2, 29 differences between them of over 0.2 eV (0.87 on average) were 58% off, and 86% had the right sign. So rev-vdW-DF2 missed our pass mark (0.2 eV and 25%, with differences under 50% off and 85% right in sign). RPBE met it. Trends between faces are barely tested. No measured case had a halogen, a precursor or a large ligand, or was on Mo or a silicide.", "A random 162 steps were searched again on PET-MAD alone, about three times as hard and from another seed. In rev-vdW-DF2 its top was over 0.1 eV lower (about 14% of a typical barrier) in 24, and that much higher in 11. Only 10 of the lower ones were converged saddles that lead to the products, and those were at most 0.5 eV lower.", "As a test of the program alone, VASP made r²SCAN+rVV10 single points on the same structures for 1099 steps of smaller fragments without spin. Its barriers differed from our DFT code's by a mean 0.004 eV (0.6% of their mean size), and by at most 0.03."], "outcome": "The top is a saddle that was converged on DFT's forces, with a negative curvature along its mode. DFT relaxations from its two sides gave the structures before and after it. Those could stop at 0.05 eV/Å, so either may be a shelf and no true minimum.", "top_above_the_reactants_eV": {"rev-vdW-DF2": 0.63, "r²SCAN+rVV10": 0.68, "optB88-vdW": 0.6, "RPBE": 0.61, "range": "0.08 eV, 13% of their mean size (0.08 eV without RPBE)"}, "reaction_energy_eV": {"rev-vdW-DF2": 0.24, "r²SCAN+rVV10": 0.28, "optB88-vdW": 0.19, "RPBE": 0.04, "range": "0.24 eV, 128% of their mean size (0.09 eV without RPBE)", "signs": "agree"}, "rates": {"about": "By transition-state theory, at kT/h over the highest in free energy of the top and the two sides, with no tunnelling, diffusion or count of equivalent paths. Where two fragments meet, a constant is per site, and is to be multiplied by both coverages. The adsorbate's atoms vibrate harmonically on a rigid slab, with imaginary modes and those under 50 cm⁻¹ raised to that, which understates the entropy of what is loosely bound.", "°C": [200, 300, 400], "forward": {"rev-vdW-DF2_zero_point_change_to_the_top_eV": -0.07, "rev-vdW-DF2_prefactor_over_the_top_at_300_°C_per_s": "1.9e+13", "log10_rate_constant_per_s": {"rev-vdW-DF2": [7.2, 8.3, 9.1], "r²SCAN+rVV10": [6.7, 7.9, 8.8], "optB88-vdW": [7.5, 8.6, 9.3], "RPBE": [7.4, 8.5, 9.3], "range": [0.8, 0.7, 0.5], "range_without_RPBE": [0.8, 0.7, 0.5]}}, "backward": {"rev-vdW-DF2_zero_point_change_to_the_top_eV": -0.02, "rev-vdW-DF2_prefactor_over_the_top_at_300_°C_per_s": "8.3e+11", "log10_rate_constant_per_s": {"rev-vdW-DF2": [8.0, 8.7, 9.2], "r²SCAN+rVV10": [8.0, 8.6, 9.1], "optB88-vdW": [7.8, 8.5, 9.0], "RPBE": [6.1, 7.1, 7.8], "range": [1.9, 1.6, 1.4], "range_without_RPBE": [0.2, 0.2, 0.2]}}}, "in_rev-vdW-DF2": {"apart": {"CH3NCH2O*": "N to 2 Cu; O to 2 Cu", "CH3NCH2*": "N to 1 Cu", "O*": "O to 3 Cu"}, "along_the_path": {"before": {"eV_against_the_top_on_the_structures_mesh": -0.68, "parting_C6–O9_Å": 1.4, "bonded": "N to 2 Cu; O to 2 Cu"}, "top": {"eV_against_the_top_on_the_structures_mesh": 0.0, "parting_C6–O9_Å": 1.74, "bonded": "N to 1 Cu; O to 3 Cu"}, "after": {"eV_against_the_top_on_the_structures_mesh": -0.53, "parting_C6–O9_Å": 3.09, "bonded": "N to 1 Cu; O to 3 Cu"}}, "at_the_top": {"bonds_to_the_slab_Å": {"N5–Cu(s)": [1.98], "O9–Cu(s)": [1.96, 1.99, 2.01]}, "own_bonds_Å": {"C1–H2": 1.1, "C1–H3": 1.1, "C1–H4": 1.12, "C1–N5": 1.45, "N5–C6": 1.35, "C6–H7": 1.1, "C6–H8": 1.1, "C6–O9": 1.74}, "bader_charge_e": -0.97, "bader_charges_e": {"C1": 0.33, "H2": 0.01, "H3": 0.01, "H4": -0.03, "N5": -1.09, "C6": 0.69, "H7": 0.03, "H8": 0.04, "O9": -0.95}, "work_function_eV": {"clean": 5.02, "with_it": 4.54}, "d_band_centre_of_the_bonded_atoms_when_clean_eV": -2.44, "largest_move_of_a_slab_atom_Å": 0.22, "wavenumbers_cm-1": "354i 81 116 158 191 202 260 284 345 478 523 912 963 1054 1078 1168 1191 1304 1384 1410 1417 1456 2679 2922 2936 2985 3007", "structure_Å": "C1 0.00 0.00 2.76; H2 -0.07 1.10 2.84; H3 -0.07 -0.43 3.78; H4 -0.91 -0.34 2.20; N5 1.24 -0.38 2.11; C6 1.80 -1.55 2.48; H7 2.89 -1.62 2.42; H8 1.38 -2.04 3.38; O9 1.47 -2.74 1.26; Cu(s) 1.50 0.13 0.21; Cu(s) 1.48 -4.41 0.13; Cu(s) 0.09 -2.14 0.00; Cu(s) 2.83 -2.14 -0.06"}}, "run_times": ["a search for a fragment's poses with the learned potential PET-MAD (73 atoms): 613 s on 16 vCPUs (AMD EPYC).", "a search for a step's saddles with the learned potential PET-MAD (73 atoms): 1,555 s on 16 vCPUs (Intel Xeon).", "rev-vdW-DF2 search for a saddle and its ends in our DFT code, with the learned potential PET-MAD choosing the steps (73 atoms): 955 s on 16 vCPUs (Intel Xeon).", "rev-vdW-DF2 relaxation of a slab in our DFT code (64 atoms): 33 s on 16 vCPUs (AMD EPYC).", "rev-vdW-DF2 single point on a slab in our DFT code, with a search for lower electronic states, 3 runs (64 to 73 atoms): 61 to 339 s each on 16 vCPUs (AMD EPYC, Intel Xeon).", "r²SCAN+rVV10 single point on a slab in our DFT code, with a search for lower electronic states, 2 runs (64 to 73 atoms): 156 to 265 s each on 16 vCPUs (AMD EPYC, Intel Xeon).", "optB88-vdW single point on a slab in our DFT code, with a search for lower electronic states, 2 runs (64 to 73 atoms): 51 to 69 s each on 16 vCPUs (AMD EPYC).", "RPBE single point on a slab in our DFT code, with a search for lower electronic states, 2 runs (64 to 73 atoms): 42 to 153 s each on 16 vCPUs (AMD EPYC, Intel Xeon).", "searches for saddles and their ends with a learned potential, and not DFT (73 atoms): 20 s on one shared H100.", "rev-vdW-DF2 force constants of an adsorbate by finite differences in our DFT code, 2 runs (73 atoms): 281 to 432 s each on 16 vCPUs (AMD EPYC)."]}